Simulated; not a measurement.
{"formula": "Cd2ZnTe3", "space_group": "Cc", "property": "point defect", "of": {"defect": "interstitial H"}, "method": {"name": "r²SCAN+rVV10 supercell at one k-point, searched from several starting structures in PBEsol, corrected for its size, and set against HSE06's band edges", "program": "VASP 6.6.1, with our DFT code for the band edges and the permittivity, and pydefect 0.10.1 for the correction", "known_error": "Hydrogen's levels were 0.07 eV from measured ones on average in eight semiconductors; formation energies were 0.5 eV off for Schottky and Frenkel pairs, nearly all in halides, and a like calculation of neutral oxygen vacancies was 0.8 eV off."}, "notes": ["Charges from +1 to −1 were calculated, in a supercell of 48 atoms whose images lie 11.9 Å apart. There, at one mean-value k-point, away from Γ, VASP relaxed eleven defect structures with PBEsol, and then, with r²SCAN+rVV10, the best at each charge that the defect held. A relaxation stops, often at its first step in the second functional, once it is predicted to gain under 4 meV more in the first or 8 meV in the second, and that gain is counted. One that runs out of steps may have up to 50 meV left. The size correction (after Kumagai and Oba) uses a static permittivity of 10.5 to 10.6 by axis.", "H₂ is taken as no richer than at 1000 K and 1 bar, and all else is at 0 K.", "Only its likeliest places were calculated, so a lower one may have been missed. Only the nearest neighbours are listed, so longer bonds may be left out.", "The remaining notes are on the crystal's structure and ground state.", "The gap in r²SCAN+rVV10 is typically 20 to 30% too narrow, by our tests.", "With spin–orbit coupling a gap in r²SCAN+rVV10 is usually too narrow, so it needn't be nearer the real one than the gap without."], "values": {"host_band_gap_eV": 1.76, "stable_charges": [1, -1], "transition_levels": [{"charges": "+1/-1", "above_valence_band_eV": 0.99, "below_conduction_band_eV": 0.77}], "formation_energy_with_fermi_level_at_valence_band_top_eV": {"+1": 1.16, "-1": 3.14}, "formation_energy_with_fermi_level_in_mid_gap_eV": 2.04, "growth_for_these_energies": {"favours_the_defect": "most", "chemical_potentials_from_elements_at_0_K_eV": {"H": -0.71}, "in_equilibrium_with": ["H₂ gas at 1000 K and 1 bar"]}}, "structure": {"cell": {"a": 7.791, "b": 13.542, "c": 7.771, "beta": 109.16}, "sites": [["Cd", "4a", 0, 0.0845, 0], ["Cd", "4a", 0.0022, 0.2542, 0.4994], ["Zn", "4a", 0.0006, 0.4203, 0.9987], ["Te", "4a", 0.1166, 0.4253, 0.3602], ["Te", "4a", 0.1208, 0.2601, 0.8823], ["Te", "4a", 0.1423, 0.0843, 0.3832]], "relaxed_in": "r²SCAN+rVV10", "starting_structure": "a calculated one from the Alexandria database"}, "ground_state": {"method": "r²SCAN+rVV10", "program": "our DFT code", "energy_above_hull_meV_per_atom": 4, "magnetic_order": "none"}, "notes_on_the_results": {"notes": ["Aligned by the mean electrostatic potential, HSE06's valence-band top lies 0.23 eV below r²SCAN+rVV10's, and its conduction-band bottom 0.20 eV above r²SCAN+rVV10's, whose gap is 1.33 eV with the supercell's settings. These values leave out spin–orbit coupling, which narrows the ground state's gap by 0.26 eV. Unless it is said below, a deep level stays put while those edges move, so its depth changes by that edge's shift.", "The level (+1/−1) takes more than one electron at once (negative U), and there the charge 0 lies 0.42 eV higher with its electron self-trapped (and its self-interaction taken out).", "At a charge of +1, it has 1 Te at 1.71 Å and 1 Zn at 1.99 Å. At a charge of −1, it has 1 Zn at 1.62 Å, and one Zn atom has moved 1.3 Å towards it.", "The following capture's numbers are only for information, and aren't settled, since one of its two states is never stable. At a charge of 0 the defect can capture a hole from the valence-band top, which frees 1.41 eV. The atoms then move, by 4.8 amu^½ Å in mass-weighted distance, and give 0.64 eV to phonons, so the emission peaks at 0.77 eV. Of that relaxation, 0.05 eV is the correction for the cell's size, mostly for the ions' polarisation beyond it. The motion and its forces are only those within the cell. By the forces that set off that motion, the phonons' mean energy is 128 meV, and so the Huang–Rhys factor is 5.0. That makes the band 0.68 eV wide at half its height in the cold, and 0.68 eV at 300 K. The two states' parabolas cross 0.23 eV up, which is the classical barrier to capture without light. Any error in HSE06's gap passes into these energies. This capture is at the level (+1/0), 1.41 eV above the valence-band top and 0.35 eV below the conduction-band bottom. That isn't among the levels above, since the state at a charge of 0 misses being stable by 0.42 eV where it comes nearest. In that state the electron traps itself. 38% of its orbital is on one Te, with 18% on one Zn and 12% on one H nearby. The Te's bond to H, of 1.71 Å, lengthens by 0.29 Å, its bond to Zn, of 2.71 Å, shortens by 0.08 Å, and its 2 bonds to Cd, of 2.90 Å, shorten by 0.09 Å. The Te moves 0.26 Å relative to those neighbours.", "With the Fermi level at the valence-band top, the formation energy is 2.57 eV at a charge of 0. By these runs that charge is never stable."]}, "run_times": {"this_property": ["Our DFT code, r²SCAN single point, 2 runs (12 atoms): 16 s (3×3×3 k-mesh) and 49 s (108 k-points) on 4 vCPUs (AMD EPYC).", "Our DFT code, r²SCAN single point with band energies (12 atoms, 3×3×3 k-mesh, bands at 80 k-points): 20 s on 16 vCPUs (AMD EPYC).", "Our DFT code, r²SCAN single point with band energies, 2 runs (12 atoms): 19 s (3×3×3 k-mesh, bands at 5 k-points) and 30 s (60 k-points, bands at 4 k-points) on 4 vCPUs.", "Our DFT code, HSE06 single point (12 atoms, 36 k-points): 2.8 min on 16 vCPUs (AMD EPYC).", "Our DFT code, r²SCAN DFPT Γ-point phonons, permittivity and Born charges with their ground state (12 atoms, 4×4×4 k-mesh, 6×6×6 k-mesh for the density and further k-points of its own for the field's response): 3.5 min on 16 vCPUs (AMD EPYC).", "pydefect, finite-size charge corrections, 16 runs: 2 to 3 s each on 4 vCPUs (AMD EPYC), summing to 36 s.", "Its runs, timed or not, include those on the perfect crystal, and any on an element, but not those behind its hull of competing phases."]}}